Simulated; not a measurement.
{"formula": "LuNbO4", "space_group": "P2/c", "property": "point defect", "of": {"defect": "Cl on O's site", "site": ["O", "4g", 0.2503, 0.0744, 0.5891]}, "method": {"name": "r²SCAN supercell at one k-point, searched from several starting structures in PBEsol, relaxed in VASP, given its energies by single points in our DFT code, corrected for its size, and set against HSE06's band edges", "program": "VASP 6.6.1 for the supercells' structures, with our DFT code for their energies, our DFT code for the band edges and the permittivity, and pydefect 0.10.1 for the correction", "known_error": "Twenty donors' levels were 0.15 eV from measured ones on average, but the seven deeper than 0.1 eV were 0.4 off and the worst 1.4; formation energies were 0.5 eV off for Schottky and Frenkel pairs, nearly all in halides, and a like calculation of neutral oxygen vacancies was 0.8 eV off. All those tests but the oxygen vacancies' had VASP's energies for the supercells, and not our DFT code's. The cells weren't relaxed again in our DFT code, which would usually change the energies only slightly. A capture's relaxation and emission peak are more sensitive to that."}, "notes": ["Charges from +1 to −1 were calculated, in a supercell of 96 atoms whose images lie 10.7 Å apart. There, at one mean-value k-point, away from Γ, VASP relaxed eleven defect structures with PBEsol, and then, with r²SCAN, the best at each charge that the defect held. A relaxation stops, often at its first step in the second functional, once it is predicted to gain under 4 meV more in the first or 8 meV in the second, and that gain is counted. One that runs out of steps may have up to 50 meV left. The size correction (after Kumagai and Oba) uses a static permittivity of 15 to 23 by axis. Of two sites it is on the one that is lowest at a charge of +1, by 0.16 eV in PBEsol. Its other charges were started only there, and on another site its levels may differ.", "The remaining notes are on the crystal's structure and ground state.", "In a wide-gap oxide of Ti, V, Nb, Ta, Mo or W, the gap in r²SCAN is typically 0 to 15% below the measured edge of absorption, by our tests."], "caution": "Some of these results are doubtful; see the notes after them.", "values": {"host_band_gap_eV": 4.97, "stable_charges": [1, 0], "further_charges_may_be_stable": true, "transition_levels": [{"charges": "+1/0", "above_valence_band_eV": 4.1, "below_conduction_band_eV": 0.87}], "formation_energy_with_fermi_level_at_valence_band_top_eV": {"+1": -1.49, "0": 2.61, "-1": 8.27}, "formation_energy_with_fermi_level_in_mid_gap_eV": 1.0, "growth_for_these_energies": {"favours_the_defect": "most", "chemical_potentials_from_elements_at_0_K_eV": {"Cl": -2.03, "O": -3.95}, "in_equilibrium_with": ["solid LuCl₃ from Alexandria", "solid Nb₂O₃ (structure by analogy)", "solid LuOCl (structure by analogy)"]}, "unpaired_electrons": {"+1": 0, "0": 1}, "capture_of_a_carrier": {"charge_before": 0, "captures": "hole", "zero_phonon_line_eV": 4.1, "relaxation_energy_eV": 0.73, "mean_phonon_energy_meV": 73, "huang_rhys_factor": 10.0, "classical_barrier_to_nonradiative_capture_eV": 3.88, "emission_peak_if_radiative_eV": 3.37, "emission_width_at_300_K_eV": 0.58}}, "structure": {"cell": {"a": 5.051, "b": 5.358, "c": 5.246, "beta": 95.29}, "sites": [["Lu", "2e", 0, 0.2409, 0.25], ["Nb", "2f", 0.5, 0.7088, 0.25], ["O", "4g", 0.2503, 0.0744, 0.5891], ["O", "4g", 0.2605, 0.4403, 0.9799]], "relaxed_in": "r²SCAN", "starting_structure": "a calculated one from the Materials Project"}, "ground_state": {"method": "r²SCAN", "program": "our DFT code", "energy_above_hull_meV_per_atom": 0, "magnetic_order": "none"}, "notes_on_the_results": {"notes": ["Aligned by the mean electrostatic potential, HSE06's valence-band top lies 0.74 eV below r²SCAN's, and its conduction-band bottom 0.44 eV above r²SCAN's, whose gap is 3.80 eV with the supercell's settings. Unless it is said below, a deep level stays put while those edges move, so its depth changes by that edge's shift.", "The formation energies and levels are from single points in our DFT code with r²SCAN, at the same k-point, on the structures that VASP relaxed: the perfect cell's and the defect's at charges of +1, 0 and −1. The elements' energies are our DFT code's too, as the chemical potentials are. The structures, the spins, the orbitals that decide which states count and the relaxation that follows a capture are VASP's. So are r²SCAN's own gap and band edges above, and the energy by which the perfect crystal traps a carrier, which therefore compares only roughly with the energies here.", "At a charge of +1, it has 1 Nb at 2.36 Å, 2 Lu at 2.53 to 2.56 Å and 7 O at 2.74 to 2.84 Å, where O had 1 Nb at 1.86 Å, 2 Lu at 2.27 to 2.32 Å and 7 O at 2.66 to 2.90 Å. At a charge of 0, with one unpaired electron and 75% of the atoms' spin on one Nb, it has 2 Nb at 2.36 to 2.76 Å, 2 Lu at 2.51 to 2.56 Å and 7 O at 2.71 to 2.87 Å, where O had 1 Nb at 1.86 Å, 2 Lu at 2.27 to 2.32 Å and 7 O at 2.66 to 2.90 Å, and lies 0.3 Å off the site.", "At a charge of 0 the defect can capture a hole from the valence-band top, which frees 4.10 eV. The atoms then move, by 1.9 amu^½ Å in mass-weighted distance, and give 0.73 eV to phonons, so the emission peaks at 3.37 eV. Of that relaxation, 0.27 eV is the correction for the cell's size, mostly for the ions' polarisation beyond it. The motion and its forces are only those within the cell. By the forces that set off that motion, the phonons' mean energy is 73 meV, and so the Huang–Rhys factor is 10. That makes the band 0.54 eV wide at half its height in the cold, and 0.58 eV at 300 K. The two states' parabolas cross 3.9 eV up, which is the classical barrier to capture without light. Any error in HSE06's gap passes into these energies. Stiff modes rule the phonons' mean energy, so the Huang–Rhys factor is a lower bound. The hole is taken from its band's edge, though by this method it first traps itself in this crystal, by 0.40 eV, which would lower the zero-phonon line by as much. In our tests in GaN, this method's emission peaks were 0.15 to 0.9 eV too low.", "At a charge of −1 the extra electrons spread widely from each of the search's usual starting structures that settled in PBEsol, whose conduction band lies too low. So four distorted starting structures were relaxed again at a k-point where that band lies 0.09 eV higher. None gave a settled structure with those electrons localised in the gap. A DX centre isn't ruled out.", "Cl₂ and O₂ are taken as no richer than at 1000 K and 1 bar, and all else is at 0 K. With the Fermi level less than 1.49 eV above the valence-band top its energy is below zero, so it would form until it had pushed the Fermi level back. The supercell's shape and volume were held, and the strain around this Cl reaches its images, so the formation energies may be too high or too low.", "At a charge of −1, where it isn't stable, the last carriers may be the band's own, which only so small a cell holds near the defect. Only the nearest neighbours are listed, so longer bonds may be left out. In such a compound of Nb, HSE06's gap may be too wide as well as too narrow, and the levels' depths err with it. The edges' error also passes into the formation energies of charged states, and of those with a shallow or localised carrier.", "Another form of this crystal is 5 meV per atom lower, so this one may be unstable to a distortion that this supercell can't hold."]}, "run_times": {"this_property": ["Our DFT code, r²SCAN single point (12 atoms, 72 k-points): 8 s on 4 vCPUs (Intel Xeon).", "Our DFT code, HSE06 single point with band energies (12 atoms, 40 k-points, bands at 3 k-points): 52 s on 16 vCPUs (AMD EPYC).", "Our DFT code, r²SCAN single point with band energies (12 atoms, 160 k-points, bands at 4 k-points): 13 s on 4 vCPUs (Intel Xeon).", "Our DFT code, r²SCAN DFPT Γ-point phonons, permittivity and Born charges with their ground state (12 atoms, 72 k-points, further k-points of its own for the field's response): 25 s on 16 vCPUs (AMD EPYC).", "pydefect, finite-size charge corrections, 13 runs: 2 to 4 s each on 4 vCPUs (Intel Xeon), summing to 30 s.", "Our DFT code, r²SCAN single point, 4 runs (96 atoms, 1 k-point): from 49 s to 3.6 min (spin-polarised) on 4 vCPUs (Intel Xeon), summing to 8.6 min.", "Its runs, timed or not, include those on the perfect crystal, and any on an element, but not those behind its hull of competing phases."]}}